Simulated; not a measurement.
{"formula": "SrCrMnP2", "space_group": "I-4m2", "property": "relaxed structure and formation energy", "method": {"name": "r²SCAN", "program": "dft", "known_error": "On magnetic metals in our tests, it missed measured formation enthalpies by 0.08 eV per atom and volumes by 2% on average. Its competing phases and elements may have used any of our builds. Put on one zero, their energies agreed within 0.13 meV per atom in nine of ten, but about one magnetic run in fifty ended in another state."}, "notes": ["A learned potential took the relaxation's first steps, and DFT finished it. No distortion of lower symmetry was looked for, except any that an order of spins or orbitals brings, so the crystal may be unstable against one.", "The hull is built from a list of measured and predicted phases of these elements, in the same method. Most of those were relaxed by a learned potential and then loosely by DFT, which in a few left the potential's cell as it was.", "In our tests the cohesive energies of 22 transition metals missed by 0.4 eV per atom on average, and a compound carries its elements' errors in proportion.", "The states at the Fermi level are averaged over about 0.1 eV.", "Our list of phases has no other structure of this formula, so none was compared.", "r²SCAN puts the magnetic metals Cr, Fe and Co too low in energy beside many of their compounds, so one that has been made can seem unstable, most of all where that element is among its competing phases. In our tests, the formation energies of CoSb, Co₂P, Zr₂Co, HfCo₂, FeGe, FeSi and Cr₃Si lay about 0.1 to 0.2 eV per atom above measured ones, but those of Pt's alloys with Cr or Fe (CrPt₃, FePt, FePt₃ and Fe₃Pt) lay about as far below.", "r²SCAN can give a metal moments that are too large, or that the real one lacks, and can choose the wrong order."], "values": {"formation_energy_eV_per_atom": -0.906, "energy_above_hull_meV_per_atom": 0, "cohesive_energy_eV_per_atom": 3.96, "band_gap_eV": 0.0, "states_at_fermi_level_per_eV_per_atom": 0.24, "unenhanced_sommerfeld_coefficient_mJ_per_K2_per_mol_of_atoms": 0.57, "density_g_per_cm3": 4.42, "volume_Å3_per_atom": 19.26, "magnetic_order": "antiferromagnetic", "kind_of_order_is_decided_in_this_method": true, "net_moment_μB_per_formula_unit": 0.0, "dimensions_of_bonding": 3, "is_polar": false, "nearest_neighbours_Å": {"Cr–P": 2.4, "Mn–P": 2.4, "Sr–P": 3.29}, "neighbours": {"Sr": "8 P at 3.29 Å [SrP₈ cube]", "Cr": "4 P at 2.40 Å and 4 Mn at 2.83 Å [CrP₄ tetrahedron]", "Mn": "4 P at 2.40 Å and 4 Cr at 2.83 Å [MnP₄ tetrahedron]", "P": "2 Cr at 2.40 Å, 2 Mn at 2.40 Å and 4 Sr at 3.29 Å"}, "shortest_distances_of_other_pairs_Å": {"Sr–Cr": 3.61, "Sr–Mn": 3.61}, "lowest_mixture_of_other_formulas": [{"formula": "Sr2MnP2", "space_group": "Ibam", "share_of_atoms": 0.333, "formation_energy_eV_per_atom": -1.17, "structure_is_from": "our own calculations"}, {"formula": "SrMn2P2", "space_group": "I4/mmm", "share_of_atoms": 0.333, "formation_energy_eV_per_atom": -0.997, "structure_is_by_analogy": true}, {"formula": "Cr4P3", "space_group": "C2/m", "share_of_atoms": 0.233, "formation_energy_eV_per_atom": -0.501, "structure_is_by_analogy": true}, {"formula": "Cr2P", "space_group": "P-62m", "share_of_atoms": 0.1, "formation_energy_eV_per_atom": -0.406, "structure_is_from": "the Materials Project"}], "energy_above_that_mixture_meV_per_atom": -27}, "structure": {"cell": {"a": 4.006, "c": 12.001}, "sites": [["Sr", "2a", 0, 0, 0], ["Cr", "2c", 0, 0.5, 0.25], ["Mn", "2d", 0, 0.5, 0.75], ["P", "4e", 0, 0, 0.3605]], "relaxed_in": "r²SCAN", "before_relaxation": {"source": "a calculated one from the Alexandria database", "space_group": "I-4m2", "cell": {"a": 3.848, "c": 12.041}, "sites": [["Sr", "2a", 0, 0, 0], ["Cr", "2c", 0, 0.5, 0.25], ["Mn", "2d", 0, 0.5, 0.75], ["P", "4e", 0, 0, 0.3554]]}}, "notes_on_the_results": {"notes": ["Through its 8 P, Sr shares faces with 4 Sr, edges with 4 Sr, 4 Cr and 4 Mn, and corners with 8 Cr and 8 Mn. Through its 4 P, Cr shares edges with 4 Sr and 4 Mn, and corners with 8 Sr and 4 Cr (Cr–P–Cr 113°). Through its 4 P, Mn shares edges with 4 Sr and 4 Cr, and corners with 8 Sr and 4 Mn (Mn–P–Mn 113°).", "The formation energy is relative to fcc Sr (ferromagnetic in r²SCAN, unlike the real metal; the moments lower that metal by about 8 meV per Sr atom), antiferromagnetic bcc Cr, antiferromagnetic δ-Mn (lower in r²SCAN than its usual form) and black P (measured enthalpies usually start from red P or else from white P, which lies higher).", "Its electrons could fill whole bands, but these overlap the next by at least 1.69 eV."]}, "run_times": {"relaxation_and_ground_state": ["The learned potential PET-OMat, first guess at the structure, which DFT may not use (5 atoms): 12 s on 4 vCPUs (AMD EPYC).", "r²SCAN single point, 23 runs: from 6 s (5 atoms, 512 k-points, light settings) to 25 s (5 atoms, 972 k-points, spin-polarised) on 4 vCPUs (AMD EPYC), summing to 5.5 min.", "r²SCAN single point, 6 runs (spin-polarised): from 11 s (10 atoms, 288 k-points, light settings) to 23 s (20 atoms, 256 k-points) on 16 vCPUs, summing to 96 s.", "r²SCAN relaxation, 3 runs (5 atoms, 400 k-points, spin-polarised): from 15 s (5 steps) to 26 s (6 steps) on 4 vCPUs (AMD EPYC), summing to 56 s.", "r²SCAN relaxation, 2 runs (spin-polarised): 13 s (10 atoms, 196 k-points, 6 steps) and 29 s (20 atoms, 98 k-points, 7 steps) on 16 vCPUs (AMD EPYC).", "r²SCAN single point with band energies (10 atoms, 512 k-points, bands at 115 k-points, spin-polarised): 36 s on 16 vCPUs (AMD EPYC).", "Together these used 73 vCPU-minutes."]}}